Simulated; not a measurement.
{"formula": "Ba3AgSn", "space_group": "P2_1/m", "property": "orbital make-up of the electronic states", "method": {"name": "r²SCAN, with Löwdin's projections of the states", "program": "our DFT code", "known_error": "In our tests on 61 crystals, our DFT code and VASP agreed within 0.05 eV on a centre and 1 point on a share nine times in ten, but another choice of orbitals often changes a share by 10 to 60% of itself, and typically moves a centre by 0.1 eV, or by 0.3 for an early metal's d and 0.7 for a metal's p."}, "notes": ["Our DFT code projects the states on free atoms' orbitals, made orthogonal by Löwdin's method, and our own script averages over energy, so counts and shares are approximate.", "A shell's centre is the mean energy of the middle 80% of its filled states, over all its element's atoms, and its marks are the means around their 10% and 90% points. Its count includes its share of the bonds, so a formally empty shell has one too.", "Energies are from the Fermi level, and states are counted down to −12 eV, or −17 for Ba 5p, Sn 5s and Sn 5p. A shell may have gaps between its marks, so its centre is a mean and needn't be a level. Weight in a distant band can pull a mark far out, and the centre too.", "Densities of states are of both spins, and are converged to about 5%, except beside narrow peaks and in dips. Those at the Fermi level are averaged over about 0.1 eV, so beside a steep edge they take in its tail.", "The rest of the states lies in shells that aren't named, such as most elements' outer s, or in no orbital, as between the atoms. Most metals' empty p shells aren't projected on, so their neighbours' counts and shares take in part of that weight.", "The empty d shell of Ba is projected on for the shares, and not for the counts.", "The d shell of Ba is wide enough to take in part of the neighbours' states, so its weight at the Fermi level can be too high.", "These states are calculated without spin–orbit coupling, which would split Ba 5p and Sn 5p.", "The remaining notes are on the crystal's structure and ground state.", "r²SCAN can give a metal moments that are too large, or that the real one lacks, and can choose the wrong order."], "values": {"filled_shells": {"Ba 5p": {"electrons_per_atom": 6.0, "centre_eV": -14.54, "lower_mark_eV": -14.8, "upper_mark_eV": -14.3}, "Ag 4d": {"electrons_per_atom": 9.9, "centre_eV": -5.07, "lower_mark_eV": -5.6, "upper_mark_eV": -4.5}, "Sn 5s": {"electrons_per_atom": 1.7, "centre_eV": -6.69, "lower_mark_eV": -6.8, "upper_mark_eV": -6.2}, "Sn 5p": {"electrons_per_atom": 4.3, "centre_eV": -1.3, "lower_mark_eV": -2.1, "upper_mark_eV": -0.8}}, "states_at_the_fermi_level_per_eV_per_atom": 0.43, "mean_states_per_eV_per_atom_in_ranges_from_the_fermi_level": {"−1.5 to 0 eV": 0.68, "−0.3 to 0 eV": 0.41, "0 to 0.3 eV": 0.88, "0 to 1.5 eV": 1.13}, "shares_at_the_fermi_level_percent": {"Ba 5d": 66, "Sn 5p": 8, "Sn 5s": 1, "Ag 4d": 1, "the rest": 23}, "states_at_the_fermi_level_per_eV_per_atom_of_its_element": {"Ba 5d": 0.47, "Ag 4d": 0.012, "Sn 5s": 0.029, "Sn 5p": 0.18}}, "structure": {"cell": {"a": 8.735, "b": 5.36, "c": 9.56, "beta": 114.19}, "sites": [["Ba", "2e", 0.0537, 0.25, 0.2111], ["Ba", "2e", 0.3241, 0.25, 0.9278], ["Ba", "2e", 0.6282, 0.25, 0.4089], ["Ag", "2e", 0.0471, 0.25, 0.5589], ["Sn", "2e", 0.6805, 0.25, 0.8149]], "relaxed_in": "r²SCAN", "starting_structure": "a calculated one from the Alexandria database"}, "ground_state": {"method": "r²SCAN", "program": "our DFT code", "energy_above_hull_meV_per_atom": 55, "magnetic_order": "antiferromagnetic"}, "notes_on_the_results": {"notes": ["Within 1.5 eV of the Fermi level the density of states, per eV and atom and averaged over about 0.1 eV, is highest (1.57) at −1.10 eV. It stays above half of that from −1.38 to −0.88 eV. Within 1.5 eV of the Fermi level it is lowest (0.100) at −0.60 eV."]}, "run_times": {"this_property": ["Our DFT code, r²SCAN single point with density of states, 2 runs (20 atoms, 84 k-points, 420-point k-mesh for the density of states, spin-polarised): 20 to 21 min each on 16 vCPUs (AMD EPYC).", "Of these, the runs added for the analysis of the shells (methods run: r²SCAN) used 5.6 vCPU-hours.", "Of these, the runs added for the analysis of the Fermi level (methods run: r²SCAN) used 5.4 vCPU-hours.", "A calculation may also rest on runs that weren't added for it."]}}